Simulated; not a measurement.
{"formula": "Ba3La4O9", "space_group": "R3", "property": "surface energy and band edges", "of": {"face": "(1 0 -1 4)", "terminations": ["O, with Ba at 0.22 Å beneath it as cut", "La, with O at 0.18 Å and O at 0.42 Å beneath it as cut"]}, "method": {"name": "r²SCAN on a slab", "program": "dft"}, "notes": ["Those differ slightly, which adds to the error of any difference between the runs, and can by itself fail a check.", "The cut breaks 9.5 La–O (2.39 to 2.72 Å) and 5.4 Ba–O (2.60 to 2.92 Å) bonds per nm², for the two new faces together.", "The slab's two sides differ, so its energy and stress are their means, and any pair of numbers is in the order of the terminations.", "The slab is bare and stoichiometric. A learned potential (PET-OMat) chose its cut.", "The remaining notes are on the crystal's structure and ground state.", "The gap in r²SCAN is typically 20 to 30% too narrow, by our tests."], "caution": "Some of these results are doubtful; see the notes after them.", "values": {"mean_surface_energy_J_per_m2": null, "ionisation_energy_eV": null, "electron_affinity_eV": null}, "structure": {"cell": {"a": 6.364, "c": 27.08}, "sites": [["Ba", "3a", 0, 0, 0], ["Ba", "3a", 0, 0, 0.1722], ["Ba", "3a", 0, 0, 0.5729], ["La", "3a", 0, 0, 0.305], ["La", "3a", 0, 0, 0.4324], ["La", "3a", 0, 0, 0.7401], ["La", "3a", 0, 0, 0.8691], ["O", "9b", 0.0183, 0.6154, 0.0333], ["O", "9b", 0.0732, 0.3376, 0.92], ["O", "9b", 0.0776, 0.7357, 0.4791]], "relaxed_in": "r²SCAN", "starting_structure": "a calculated one from the Alexandria database", "slab": {"atoms": 80, "thickness_A": 21.4, "surface_cell": {"a": 6.36, "b": 11.64, "gamma": 90.0}}}, "ground_state": {"method": "r²SCAN", "program": "dft", "energy_above_hull_meV_per_atom": 55, "magnetic_order": "none"}, "notes_on_the_results": {"notes": ["As cut, the slab has an electric field inside, from a polar cut or from charge that passes between its sides, and it wasn't relaxed. Another termination of this face needn't have one. Such a field tilts a slab's levels, and makes its energy depend on its thickness. So its figures are unreliable, and none is given as a value."], "on_the_method": {"known_error": "None applies, since it gives no value."}}, "run_times": {"this_property": ["The learned potential PET-OMat, first guess at the structure, which DFT may not use (16 atoms): 8 s on 4 vCPUs (Intel Xeon).", "The learned potential PET-OMat, screening and relaxations of candidate slabs, 6 runs (at most 128 atoms): from 1.7 min (1 face) to 11 min (15 faces) on 16 vCPUs (AMD EPYC), summing to 26 min.", "r²SCAN single point, 2 runs (48 atoms, cell with vacuum): 77 s (16 k-points) and 3.3 min (81 k-points) on 16 vCPUs (AMD EPYC).", "r²SCAN single point, 4 runs (16 atoms): from 25 s (48 k-points) to 35 s (60 k-points) on 4 vCPUs (AMD EPYC), summing to 1.9 min.", "r²SCAN single point, 20 runs: from 20 s (32 atoms, 30 k-points) to 8.6 min (96 atoms, 30 k-points, cell with vacuum) on 16 vCPUs (AMD EPYC), summing to 54 min.", "r²SCAN single point, 3 runs (cell with vacuum): from 7.2 min (128 atoms, 27 k-points) to 8.7 min (160 atoms, 25 k-points) on 32 vCPUs (AMD EPYC), summing to 24 min.", "r²SCAN single point (16 atoms, 648 k-points): 53 s on 16 vCPUs (AMD EPYC).", "r²SCAN single point, 3 runs: from 12 s (16 atoms, 44 k-points) to 70 s (32 atoms, 28 k-points) on 4 vCPUs, summing to 1.9 min.", "r²SCAN single point with band energies (16 atoms, 25 k-points, bands at 1 k-point): 10 s on 4 vCPUs (AMD EPYC).", "HSE06 single point with band energies (16 atoms, 25 k-points, bands at 2 k-points): 17 s on 16 vCPUs (AMD EPYC).", "Together these used 36 vCPU-hours.", "These runs were for 11 cuts of its faces together."]}}